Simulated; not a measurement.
{"formula": "NdAuAs2", "space_group": "Pnma", "property": "orbital make-up of the electronic states", "method": {"name": "r²SCAN, with Löwdin's projections of the states", "program": "our DFT code", "known_error": "In our tests on 61 crystals, our DFT code and VASP agreed within 0.05 eV on a centre and 1 point on a share nine times in ten, but another choice of orbitals often changes a share by 10 to 60% of itself, and typically moves a centre by 0.1 eV, or by 0.3 for an early metal's d and 0.7 for a metal's p."}, "notes": ["Our DFT code projects the states on free atoms' orbitals, made orthogonal by Löwdin's method, and our own script averages over energy, so counts and shares are approximate.", "A shell's centre is the mean energy of the middle 80% of its filled states, over all its element's atoms, and its marks are the means around their 10% and 90% points. Its count includes its share of the bonds, so a formally empty shell has one too.", "Energies are from the Fermi level, and states are counted down to −12 eV, or −17 for Nd 5d, As 4s and As 4p. A shell may have gaps between its marks, so its centre is a mean and needn't be a level. Weight in a distant band can pull a mark far out, and the centre too.", "Densities of states are of both spins, and are converged to about 5%, except beside narrow peaks and in dips. Those at the Fermi level are averaged over about 0.1 eV, so beside a steep edge they take in its tail.", "The rest of the states lies in shells that aren't named, such as most elements' outer s, or in no orbital, as between the atoms. Most metals' empty p shells aren't projected on, so their neighbours' counts and shares take in part of that weight.", "The d shell of Nd is wide enough to take in part of the neighbours' states, so its weight in the filled states and at the Fermi level can be too high.", "These states are calculated without spin–orbit coupling, which would split Au 5d.", "The remaining notes are on the crystal's structure and ground state.", "Nd is calculated as trivalent, with its 4f electrons held in the core, so their moment and levels are left out. Its PAW file is pslibrary's, regenerated with an added f projector that was set by agreement with VASP.", "The ground state's values with spin–orbit coupling are our DFT code's without it, plus the changes that VASP finds in r²SCAN, since our DFT code can't add it with our PAW files that hold 4f electrons in the core."], "structure": {"cell": {"a": 20.925, "b": 4.044, "c": 4.148}, "sites": [["Nd", "4c", 0.1172, 0.25, 0.2211], ["Au", "4c", 0.2454, 0.25, 0.6646], ["As", "4c", 0.0024, 0.25, 0.6938], ["As", "4c", 0.3405, 0.25, 0.2287]], "relaxed_in": "r²SCAN", "starting_structure": "a calculated one from the Materials Project"}, "values": {"filled_shells": {"Nd 5d": {"electrons_per_atom": 2.2, "centre_eV": null, "lower_mark_eV": null, "upper_mark_eV": -0.8}, "Au 5d": {"electrons_per_atom": 9.7, "centre_eV": -4.56, "lower_mark_eV": -6.0, "upper_mark_eV": -2.4}, "As 4s": {"electrons_per_atom": 1.6, "centre_eV": -10.94, "lower_mark_eV": -12.7, "upper_mark_eV": -6.2}, "As 4p": {"electrons_per_atom": 3.6, "centre_eV": -3.04, "lower_mark_eV": -6.1, "upper_mark_eV": -0.9}}, "states_at_the_fermi_level_per_eV_per_atom": 0.11, "mean_states_per_eV_per_atom_in_ranges_from_the_fermi_level": {"−1.5 to 0 eV": 0.49, "−0.3 to 0 eV": 0.11, "0 to 0.3 eV": 0.1, "0 to 1.5 eV": 0.25}, "shares_at_the_fermi_level_percent": {"As 4p": 61, "Nd 5d": 19, "Au 5d": 8, "As 4s": 6, "the rest": 5}, "states_at_the_fermi_level_per_eV_per_atom_of_its_element": {"Nd 5d": 0.089, "Au 5d": 0.036, "As 4s": 0.014, "As 4p": 0.14}}, "ground_state": {"method": "r²SCAN", "program": "our DFT code", "energy_above_hull_meV_per_atom": 42, "magnetic_order_without_4f_moments": "none"}, "notes_on_the_results": {"notes": ["Part of Nd 5d lies far down, among the s bands, which pull its lower mark down to −9.3 eV, and can pull its centre too, which comes out at −3.00 eV, so neither is given as a value.", "Within 1.5 eV of the Fermi level the density of states, per eV and atom and averaged over about 0.1 eV, is highest (0.75) at −1.10 eV. Within 1.5 eV of the Fermi level it is lowest (0.10) at +0.15 eV."]}, "run_times": {"this_property": ["Our DFT code, r²SCAN single point with density of states (16 atoms, 243 k-points, 1,024-point k-mesh for the density of states): 75 s on 16 vCPUs (AMD EPYC)."]}}